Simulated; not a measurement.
{"formula": "CsTl5Bi2", "space_group": "Immm", "property": "orbital make-up of the electronic states", "method": {"name": "r²SCAN+rVV10, with Löwdin's projections of the states", "program": "our DFT code", "known_error": "In our tests on 61 crystals, our DFT code and VASP agreed within 0.05 eV on a centre and 1 point on a share nine times in ten, but another choice of orbitals often changes a share by 10 to 60% of itself, and typically moves a centre by 0.1 eV, or by 0.3 for an early metal's d and 0.7 for a metal's p."}, "notes": ["Our DFT code projects the states on free atoms' orbitals, made orthogonal by Löwdin's method, and our own script averages over energy, so counts and shares are approximate.", "A shell's centre is the mean energy of the middle 80% of its filled states, over all its element's atoms, and its marks are the means around their 10% and 90% points. Its count includes its share of the bonds, so a formally empty shell has one too.", "Energies are from the Fermi level, and states are counted down to −17 eV. A shell may have gaps between its marks, so its centre is a mean and needn't be a level. Weight in a distant band can pull a mark far out, and the centre too.", "Densities of states are of both spins, and are converged to about 5%, except beside narrow peaks and in dips. Those at the Fermi level are averaged over about 0.1 eV, so beside a steep edge they take in its tail.", "The empty d shell of Cs isn't projected on, though those of Ca, Sr and Ba are. So the other atoms' figures take in part of that weight, and can read up to about a fifth higher than they would beside one of those three.", "The rest of the states lies in shells that aren't named, such as most elements' outer s, or in no orbital, as between the atoms. Most metals' empty p shells aren't projected on, so their neighbours' counts and shares take in part of that weight.", "These states are calculated without spin–orbit coupling, which would split Bi 6p, Cs 5p and Tl 6p."], "values": {"filled_shells": {"Cs 5p": {"electrons_per_atom": 5.9, "centre_eV": -9.85, "lower_mark_eV": -10.1, "upper_mark_eV": -9.7}, "Tl 6s": {"electrons_per_atom": 1.7, "centre_eV": -5.7, "lower_mark_eV": -8.0, "upper_mark_eV": -2.1}, "Tl 6p": {"electrons_per_atom": 1.5, "centre_eV": null, "lower_mark_eV": null, "upper_mark_eV": -0.4}, "Bi 6s": {"electrons_per_atom": 1.7, "centre_eV": -10.48, "lower_mark_eV": -12.3, "upper_mark_eV": -6.1}, "Bi 6p": {"electrons_per_atom": 3.3, "centre_eV": -2.05, "lower_mark_eV": -6.6, "upper_mark_eV": -0.4}}, "states_at_the_fermi_level_per_eV_per_atom": 0.4, "mean_states_per_eV_per_atom_in_ranges_from_the_fermi_level": {"−1.5 to 0 eV": 0.56, "−0.3 to 0 eV": 0.47, "0 to 0.3 eV": 0.34, "0 to 1.5 eV": 0.38}, "shares_at_the_fermi_level_percent": {"Tl 6p": 45, "Bi 6p": 37, "Tl 6s": 13, "Bi 6s": 2, "the rest": 4}, "states_at_the_fermi_level_per_eV_per_atom_of_its_element": {"Tl 6s": 0.081, "Tl 6p": 0.29, "Bi 6s": 0.029, "Bi 6p": 0.59}}, "structure": {"cell": {"a": 4.491, "b": 9.235, "c": 13.772}, "sites": [["Cs", "2a", 0, 0, 0], ["Tl", "2d", 0.5, 0, 0.5], ["Tl", "8l", 0, 0.1922, 0.3606], ["Bi", "4j", 0.5, 0, 0.2479]], "relaxed_in": "r²SCAN+rVV10", "starting_structure": "a calculated one from the Alexandria database"}, "ground_state": {"method": "r²SCAN+rVV10", "program": "our DFT code", "energy_above_hull_meV_per_atom": 51, "magnetic_order": "none"}, "notes_on_the_results": {"notes": ["Part of Tl 6p lies far down, among the s bands, which pull its lower mark down to −10.0 eV, and can pull its centre too, which comes out at −3.06 eV, so neither is given as a value.", "Within 1.5 eV of the Fermi level the density of states, per eV and atom and averaged over about 0.1 eV, is highest (0.65) at −0.60 eV. It stays above half of that from −2.68 to +0.18 eV, which reaches beyond those 1.5 eV. Within 1.5 eV of the Fermi level it is lowest (0.25) at +0.35 eV."]}, "run_times": {"this_property": ["Our DFT code, r²SCAN+rVV10 single point with density of states (8 atoms, 9×9×9 k-mesh, 16×16×16 k-mesh for the density of states): 2.0 min on 16 vCPUs (Intel Xeon)."]}}